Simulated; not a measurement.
{"formula": "C12H12CoN10O10S2", "space_group": "P-1", "property": "orbital make-up of the electronic states", "method": {"name": "r²SCAN+rVV10, with Löwdin's projections of the states", "program": "our DFT code", "known_error": "In our tests on 61 crystals, our DFT code and VASP agreed within 0.05 eV on a centre and 1 point on a share nine times in ten, but another choice of orbitals often changes a share by 10 to 60% of itself, and typically moves a centre by 0.1 eV, or by 0.3 for an early metal's d and 0.7 for a metal's p."}, "notes": ["Our DFT code projects the states on free atoms' orbitals, made orthogonal by Löwdin's method, and our own script averages over energy, so counts and shares are approximate.", "A shell's centre is the mean energy of the middle 80% of its filled states, over all its element's atoms, and its marks are the means around their 10% and 90% points. Its count includes its share of the bonds, so a formally empty shell has one too.", "Energies are from the valence-band top, and states are counted down to −12 eV. A shell may have gaps between its marks, so its centre is a mean and needn't be a level. Weight in a distant band can pull a mark far out, and the centre too.", "The shares of the highest filled and the lowest empty state are means over any states that are degenerate with them. Those within 0.3 eV can differ, since a flatter band nearby can outweigh that state.", "The rest of the states lies in shells that aren't named, such as most elements' outer s, or in no orbital, as between the atoms. Most metals' empty p shells aren't projected on, so their neighbours' counts and shares take in part of that weight.", "The remaining notes are on the crystal's structure and ground state.", "Without a U, the gap in r²SCAN+rVV10 of a compound with moments on an open d shell can be several times too narrow.", "r²SCAN+rVV10 can choose the wrong magnetic order, or give one to a crystal that really has none."], "caution": "The crystal's structure or ground state is in some doubt; see the notes after the results.", "structure": {"cell": {"a": 6.45, "b": 8.771, "c": 9.958, "alpha": 64.41, "beta": 77.28, "gamma": 82.79}, "sites": [["Co", "1a", 0, 0, 0], ["C", "2i", 0.0353, 0.3641, 0.7299], ["C", "2i", 0.1626, 0.4987, 0.658], ["C", "2i", 0.1609, 0.9999, 0.6726], ["C", "2i", 0.2699, 0.3149, 0.8716], ["C", "2i", 0.2644, 0.783, 0.8589], ["C", "2i", 0.283, 0.9033, 0.6075], ["O", "2i", 0.2784, 0.9166, 0.0911], ["O", "2i", 0.3209, 0.0757, 0.2014], ["O", "2i", 0.3533, 0.8027, 0.317], ["O", "2i", 0.3892, 0.3489, 0.4329], ["O", "2i", 0.4003, 0.4737, 0.1529], ["N", "2i", 0.1044, 0.2508, 0.8614], ["N", "2i", 0.15, 0.9239, 0.828], ["N", "2i", 0.3183, 0.9334, 0.205], ["N", "2i", 0.3124, 0.4666, 0.749], ["N", "2i", 0.3505, 0.7649, 0.728], ["H", "2i", 0.1033, 0.6596, 0.3012], ["H", "2i", 0.0826, 0.1203, 0.6174], ["H", "2i", 0.1679, 0.6103, 0.553], ["H", "2i", 0.2934, 0.6933, 0.9687], ["H", "2i", 0.3296, 0.9154, 0.4924], ["H", "2i", 0.3615, 0.2589, 0.961], ["S", "2i", 0.5002, 0.599, 0.7186]], "relaxed_in": "r²SCAN+rVV10", "starting_structure": "a measured one from the Crystallography Open Database"}, "values": {"filled_shells": {"Co 3d": {"electrons_per_atom": 7.2, "centre_eV": -1.8, "lower_mark_eV": -4.7, "upper_mark_eV": -0.1}, "C 2p": {"electrons_per_atom": 2.6, "centre_eV": -6.04, "lower_mark_eV": -10.7, "upper_mark_eV": -1.6}, "O 2p": {"electrons_per_atom": 4.6, "centre_eV": -4.78, "lower_mark_eV": -9.0, "upper_mark_eV": -1.9}, "N 2p": {"electrons_per_atom": 2.9, "centre_eV": -6.21, "lower_mark_eV": -10.5, "upper_mark_eV": -3.0}, "H 1s": {"electrons_per_atom": 0.7, "centre_eV": -7.74, "lower_mark_eV": -10.9, "upper_mark_eV": -5.9}, "S 3p": {"electrons_per_atom": 0.9, "centre_eV": -8.01, "lower_mark_eV": -10.0, "upper_mark_eV": -5.3}}, "shares_within_0.3_eV_of_the_valence_band_top_percent": {"Co 3d": 83, "N 2p": 7, "O 2p": 4, "C 2p": 3, "the rest": 3}, "shares_within_0.3_eV_of_the_conduction_band_bottom_percent": {"Co 3d": 85, "C 2p": 6, "O 2p": 5, "N 2p": 3, "the rest": 2}, "shares_of_the_highest_filled_state_percent": {"Co 3d": 86, "O 2p": 7, "C 2p": 4, "N 2p": 2, "the rest": 1}, "shares_of_the_lowest_empty_state_percent": {"Co 3d": 81, "C 2p": 7, "O 2p": 5, "N 2p": 5, "the rest": 2}, "other_spins_edge_below_the_valence_band_top_eV": 0.27, "other_spins_edge_above_the_conduction_band_bottom_eV": 1.03, "top_and_bottom_have_opposite_spins": false}, "ground_state": {"method": "r²SCAN+rVV10", "program": "our DFT code", "energy_above_hull_meV_per_atom": 451, "magnetic_order": "ferromagnetic", "kind_of_order_is_decided_in_this_method": false}, "notes_on_the_results": {"notes": ["What a shell has below the lowest energy that is counted, as in the 2s bands of N, O and F, is left out, so its count can be short. That limit may run through a band here, so the marks and centres of C 2p, N 2p, H 1s and S 3p may depend on it.", "The remaining notes are on the crystal's structure and ground state.", "Its volume ends 6% smaller than in the measured structure from which it began. The calculation leaves out thermal and zero-point expansion.", "The magnetic order is undecided, since the lowest states are too close to rank with confidence."]}, "run_times": {"this_property": ["Our DFT code, r²SCAN+rVV10 single point with density of states (47 atoms, 48 k-points, 441-point k-mesh for the density of states, spin-polarised): 8.6 min on 16 vCPUs (AMD EPYC)."]}}